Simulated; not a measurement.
{"formula": "MgTi2O5", "space_group": "Cmcm", "property": "relaxed structure and ground state", "method": {"name": "r²SCAN+D4", "program": "dft", "in_general": "The crystal is relaxed with density functional theory in a plane-wave PAW code, using r²SCAN+D4, with spin. That is r²SCAN, a meta-GGA functional, with the D4 correction for dispersion forces. DFT starts from a learned potential's guess (PET-MAD or PET-OMat) where that lies near the starting structure, and from the starting structure too where the guess goes far. A few collinear magnetic orders are tried wherever a moment survives, and the relaxation keeps the starting symmetry unless such an order lowers it. All this is at 0 K, for perfectly ordered crystals, without zero-point energy, spin–orbit coupling or a Hubbard U. D4 adds an attraction between pairs of atoms, whose strength goes by their elements, their numbers of neighbours and their estimated charges, and a term for triples. For many elements the pairs' strength can change abruptly with the number of neighbours, which put steps of up to 40 meV per atom in the energies of their measured crystals as we scaled the cells. Such steps turned up with Be, Na, Mg, K, Ca, Cr, Mn, Fe, Co, Ni, Rb, Sr, Tc, Ru, Pd, In, Sn, Cs, Ba, Eu, Re, Os, Tl and Pb, though seldom with some of them. Smaller ones, of up to about 7 meV per atom, also turned up with some of the other elements, most often Mo and W.", "caveats": ["Real samples have Mg and Ti partly exchanged. This is the fully ordered structure."]}, "notes": ["The dispersion term of r²SCAN+D4 can change abruptly with an atom's number of neighbours. As we scaled measured crystals' cells, this put steps of up to 29 meV per atom in the energies of some with Mg. We didn't check this crystal or its elements' references for such a step. One could make its cell and energy wrong."], "structure": {"cell": {"a": 3.722, "b": 9.704, "c": 9.988}, "sites": [["Mg", "4c", 0, 0.196, 0.25], ["Ti", "8f", 0, 0.1328, 0.5672], ["O", "4c", 0, 0.7829, 0.25], ["O", "8f", 0, 0.0466, 0.1131], ["O", "8f", 0, 0.3138, 0.0623]], "relaxed_in": "r²SCAN+D4", "starting_structure": "a calculated one from the Materials Project", "before_relaxation": {"space_group": "Cmcm", "cell": {"a": 3.741, "b": 9.735, "c": 10.001}, "sites": [["Mg", "4c", 0, 0.1964, 0.25], ["Ti", "8f", 0, 0.1333, 0.5667], ["O", "4c", 0, 0.7832, 0.25], ["O", "8f", 0, 0.0469, 0.1132], ["O", "8f", 0, 0.3134, 0.0621]]}}, "values": {"volume_Å3_per_atom": 11.27, "density_g_per_cm3": 3.68, "formation_energy_eV_per_atom": -3.324, "band_gap_eV": 3.28, "least_direct_gap_eV": 3.32, "magnetic_order": "none"}, "notes_on_the_results": {"notes": ["Relaxed MgTi₂O₅: space group Cmcm, 16 atoms in the primitive cell, 11.27 Å³ per atom, 3.68 g/cm³", "Neighbours: Mg has 6 O (2 at 1.99, 2 at 2.04 and 2 at 2.20 Å). Ti has 6 O at 1.80 to 2.18 Å [TiO₆ octahedron, uneven bonds, angles 77 to 105°]. O1 has 2 Ti at 2.00 Å and 2 Mg at 2.04 Å. O2 has 2 Ti at 1.80 and 1.99 Å and 1 Mg at 1.99 Å. O3 has 3 Ti (2 at 1.93 and 1 at 2.18 Å, the nearest two 149° apart) and 1 Mg at 2.20 Å. The shortest Ti–Ti distance is 2.91 Å, Mg–Ti 3.09 Å and Mg–Mg 3.72 Å.", "Formation energy: −3.324 eV per atom, from hcp Mg (space group P6_3/mmc), ω-Ti (space group P6/mmm; r²SCAN+D4 puts this form 18 meV per atom lower than hcp Ti) and O₂ molecules.", "Magnetism: no moments survive from a start with parallel spins.", "Band gap (r²SCAN+D4): 3.28 eV, indirect, from Γ to the zone-boundary point k = (0, 1, 0). The least direct gap is 3.32 eV, at Γ. Here k is in the reciprocal axes of the conventional cell."]}, "run_times": {"this_calculation": ["r²SCAN+D4 single point, 2 runs (16 atoms): 20 s (48 k-points, spin-polarised) and 32 s (240 k-points) on 4 vCPUs (Intel Xeon).", "r²SCAN+D4 relaxation (16 atoms, 48 k-points, 6 steps): 66 s on 4 vCPUs (Intel Xeon).", "r²SCAN+D4 single point with band energies (16 atoms, 48 k-points, bands at 84 k-points): 16 s on 16 vCPUs (Intel Xeon).", "r²SCAN+D4 single point with band energies (16 atoms, 48 k-points, bands at 8 k-points): 16 s on 4 vCPUs (Intel Xeon).", "Together these used 13 vCPU-minutes."]}}